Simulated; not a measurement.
{"material": "YCu₅ on AlGaN₂(000-1)", "family": "contacts to nitride semiconductors", "design": {"semiconductor": "AlGaN2", "face": "(000-1)", "contact": "YCu5"}, "name": "YCu₅ on AlGaN₂(000-1)", "semiconductor": "AlGaN2", "semiconductor_face": "(000-1)", "contact": "YCu5", "contact_structure": "relaxed from COD 2106139", "contact_space_group": "P6/mmm", "spin": "none, so any magnetic order is left out", "terminating_element": null, "segregated_element": null, "method": "Periodic cells of alternating semiconductor and contact, each with two interfaces and its own orientation of the contact, which takes the strain. The learned potential PET-MAD chose each cell's endings and arrangement. Our DFT code then relaxed all but the semiconductor's middle in r²SCAN (PAW, 480 eV). A barrier joins r²SCAN's Fermi level to the bulk's HSE06 band edges through the electrostatic potential in that middle, with spin–orbit coupling in the valence edge. It is the named face's, and the interface energy is the mean of that face's and the opposite one's. The interface energy is against the bulk semiconductor and the strained contact, whose strain energy is the learned potential's, at the chemical potentials given, which are in the middle of any range that is left free, and against the pure element for any added atoms. That with no reservoir has each cell at the potentials that favour it least, of those that the two crystals allow with the difference between the two mixed elements held as given. A relaxation has settled once its forces are under 0.12 eV/Å and the next step promises under 0.03 eV, or once they are under 0.35 eV/Å and two steps have gained under 0.03 eV.", "check_against_measurements": {"summary": "This method failed its comparison with measurements on such contacts. Against published electron barriers of 13 contacts on GaN and AlN, it was 1.16 eV off (root mean square), though studies of n-type and p-type layers differ by more than that among themselves. Within one study, the difference between two contacts was 1.00 eV off, which is worse than the 0.42 eV of predicting none. AlGaN₂, BN, most compounds and interface energies are unchecked. That comparison came before the search was made to favour stoichiometric faces, and a rerun of most of its cases was still worse than predicting none. The calculated gaps of GaN and AlN are 3.15 and 5.61 eV, against a measured 3.43 (Liu et al., MRS Proceedings) and 6.02 (Physical Review B 82, 075208, 2010). So these values are this method's, and aren't known to be a real contact's.", "properties": {}}, "notes": ["with one cell, the barrier is that of the arrangement found, and another search could give a different one", "across this face the ordered alloy is a stack of pure planes, and each face is tried with only three of its four endings, so which parent compound's layer the contact meets, and a surplus of up to a plane, needn't be a preference", "on this polar face the barrier is rough, as the potential's slope in the semiconductor's middle is followed in a straight line to the face", "every interface is clean and at 0 K; the search lets the outer 3 to 4 Å of each crystal mix, which for a reactive metal can take up most or all of the contact, as that may be only 11 Å thick", "the search is short and can miss the lowest arrangement, and the barriers have no image lowering or band bending", "the k-mesh is shifted to leave out the zone's centre, so states at a band's very edge aren't sampled; a negative barrier means that the Fermi level lies in the band, and its size is rough", "VASP supplied the band edges' small steps from the k-mesh to the true extrema, and the spin–orbit shift", "the two mixed elements' chemical potentials differ as the energies of formation of AlN and GaN do, or as nearly as the contact allows", "in choosing the cells, any more or less N than a stoichiometric face has was priced at whichever end of the semiconductor's range of chemical potentials favours it least", "AlGaN₂ is an ordered crystal, which stands for the alloy with equal parts", "the search could add or remove outer atoms, so the element that meets the contact needn't be the one that usually ends this face"], "electron_barrier_eV": 1.72, "hole_barrier_eV": 2.46, "hse06_band_gap_eV": 4.18, "interface_energy_J_per_m2": 0.81, "interface_energy_with_no_reservoir_J_per_m2": 1.35, "values_are": "means over the cells", "cells_without_a_result": 0, "barrier_standard_error_eV": 0.27, "barrier_standard_error_is": "from the 0.27 eV by which such a contact's cells usually scatter", "chemical_potentials_against_the_elements_eV": {"Al": -2.6, "Ga": -0.65, "N": -0.65, "Y": -0.6, "Cu": -0.12}, "cells": [{"contact_face": "(0001)", "contact_strains_percent": [-3.8, -3.8], "area_angstrom2": 60.0, "formula": "Al33Cu47Ga28N64Y13", "electron_barrier_eV": 1.72, "hole_barrier_eV": 2.46, "interface_energy_J_per_m2": 0.81, "rough_electron_barrier_at_the_opposite_face_eV": 1.76, "k_mesh": [4, 4, 1], "largest_force_eV_per_angstrom": 0.181, "relaxation_settled": true, "thickest_mixed_layer_angstrom": 1.4, "contact_atoms": 60, "contact_atoms_over_3.6_angstrom_from_the_semiconductors": 45, "structure_from_the_learned_potential": {"lattice_angstrom": [[6.291, 5.448, 0.0], [-7.864, 2.724, 0.0], [3.629, -0.329, 37.887]], "species": ["Cu", "Cu", "Cu", "Cu", "Cu", "Cu", "Cu", "Cu", "Cu", "Cu", "Cu", "Cu", "Cu", "Cu", "Y", "Cu", "Y", "N", "Y", "Y", "N", "N", "N", "Al", "Al", "N", "Al", "Al", "N", "N", "Al", "N", "Ga", "N", "Ga", "N", "Ga", "N", "Ga", "Ga", "N", "Ga", "N", "N", "Ga", "N", "Al", "Al", "Al", "Al", "Al", "Al", "Al", "N", "N", "N", "N", "N", "N", "N", "Ga", "Ga", "Ga", "Ga", "Ga", "Ga", "Ga", "N", "N", "N", "N", "N", "N", "N", "Al", "Al", "Al", "Al", "Al", "Al", "Al", "N", "N", "N", "N", "N", "N", "N", "Ga", "Ga", "Ga", "Ga", "Ga", "Ga", "Ga", "N", "N", "N", "N", "N", "N", "N", "Al", "Al", "Al", "Al", "Al", "Al", "Al", "N", "N", "N", "N", "N", "N", "N", "Ga", "Ga", "Ga", "Ga", "Ga", "Ga", "Ga", "N", "N", "N", "N", "N", "N", "N", "Al", "Al", "Al", "Al", "Al", "Al", "Al", "N", "N", "N", "N", "N", "N", "N", "Cu", "Cu", "Y", "Y", "Y", "Cu", "Cu", "Cu", "Cu", "Cu", "Cu", "Cu", "Cu", "Cu", "Y", "Y", "Y", "Cu", "Cu", "Cu", "Cu", "Cu", "Cu", "Cu", "Cu", "Cu", "Cu", "Cu", "Cu", "Cu", "Cu", "Cu", "Y", "Y", "Y", "Cu", "Cu", "Cu", "Cu", "Cu", "Cu"], "cartesian_positions_angstrom": [[-3.317, 1.682, -15.246], [0.633, 6.68, -15.112], [1.477, 2.657, -15.134], [4.609, 5.296, -15.183], [-0.894, 2.159, -15.234], [-0.104, 4.452, -15.118], [-4.038, 5.769, -15.152], [-1.672, 6.241, -15.034], [-4.916, 3.513, -15.059], [2.246, 4.952, -13.864], [-2.203, 1.049, -13.245], [-4.639, 1.924, -13.056], [0.516, 3.433, -12.998], [2.783, 2.594, -12.906], [-2.524, 3.82, -13.325], [-3.033, 6.672, -13.0], [0.576, 0.684, -12.978], [-1.068, 2.382, -12.299], [-0.105, 5.545, -11.076], [3.21, 5.402, -10.913], [-1.738, 6.364, -9.814], [-3.08, 3.616, -10.07], [-6.312, 3.601, -10.005], [1.564, 2.702, -10.492], [-1.442, 2.665, -10.471], [1.521, 6.47, -9.928], [-4.707, 2.753, -10.62], [-3.221, 5.454, -10.518], [0.046, 3.604, -9.889], [3.1, 3.468, -9.821], [6.272, 5.439, -9.63], [-1.517, 0.978, -9.75], [1.547, 6.351, -8.009], [-4.677, 2.711, -7.301], [0.022, 3.641, -7.957], [-3.18, 5.41, -7.253], [3.145, 3.642, -7.914], [-1.554, 8.165, -7.443], [-1.676, 0.974, -7.823], [-3.134, 3.63, -8.001], [3.097, 5.446, -7.256], [-6.188, 3.685, -7.873], [0.026, 5.434, -7.257], [1.572, 2.738, -7.251], [-1.582, 6.222, -7.857], [-1.573, 2.782, -7.261], [-4.701, 2.716, -5.38], [-3.157, 5.434, -5.358], [-1.572, 2.748, -5.364], [0.014, 5.446, -5.364], [0.007, -0.003, -5.421], [1.57, 2.728, -5.356], [3.13, 5.444, -5.361], [-6.292, 3.62, -4.848], [3.144, 3.63, -4.806], [-3.148, 3.628, -4.802], [-1.575, 6.362, -4.846], [-1.562, 0.907, -4.855], [0.002, 3.635, -4.802], [1.573, 6.361, -4.805], [-6.291, 3.632, -2.846], [3.145, 3.632, -2.846], [-3.145, 3.632, -2.846], [-1.573, 6.356, -2.846], [-1.573, 0.908, -2.846], [0.0, 3.632, -2.846], [1.573, 6.356, -2.846], [-4.718, 2.724, -2.178], [-3.145, 5.448, -2.178], [-1.573, 2.724, -2.178], [0.0, 5.448, -2.178], [0.0, 0.0, -2.178], [1.573, 2.724, -2.178], [3.145, 5.448, -2.178], [-4.718, 2.724, -0.286], [-3.145, 5.448, -0.286], [-1.573, 2.724, -0.286], [0.0, 5.448, -0.286], [0.0, 0.0, -0.286], [1.573, 2.724, -0.286], [3.145, 5.448, -0.286], [-6.291, 3.632, 0.286], [3.145, 3.632, 0.286], [-3.145, 3.632, 0.286], [-1.573, 6.356, 0.286], [-1.573, 0.908, 0.286], [0.0, 3.632, 0.286], [1.573, 6.356, 0.286], [-6.291, 3.632, 2.252], [3.145, 3.632, 2.252], [-3.145, 3.632, 2.252], [-1.573, 6.356, 2.252], [-1.573, 0.908, 2.252], [0.0, 3.632, 2.252], [1.573, 6.356, 2.252], [-4.718, 2.724, 2.919], [-3.145, 5.448, 2.919], [-1.573, 2.724, 2.919], [0.0, 5.448, 2.919], [0.0, 0.0, 2.919], [1.573, 2.724, 2.919], [3.145, 5.448, 2.919], [-4.712, 2.722, 4.807], [-3.144, 5.446, 4.807], [-1.572, 2.729, 4.807], [-0.001, 5.448, 4.807], [-0.002, -0.0, 4.808], [1.574, 2.729, 4.808], [3.146, 5.447, 4.801], [-6.287, 3.631, 5.374], [3.151, 3.635, 5.395], [-3.143, 3.632, 5.406], [-1.575, 6.353, 5.393], [-1.581, 0.913, 5.387], [-0.002, 3.635, 5.4], [1.576, 6.35, 5.393], [-6.284, 3.633, 7.313], [-1.595, 0.924, 7.331], [1.579, 6.341, 7.342], [-3.138, 3.627, 7.367], [-1.586, 6.352, 7.345], [3.161, 3.634, 7.347], [0.001, 3.646, 7.356], [-4.723, 2.706, 8.006], [-0.016, 0.018, 7.957], [1.582, 2.726, 7.988], [-3.151, 5.439, 8.053], [3.15, 5.443, 8.066], [-0.002, 5.472, 8.035], [-1.558, 2.722, 8.054], [-4.759, 2.708, 9.866], [-0.016, 0.053, 9.799], [1.574, 2.695, 9.847], [-3.134, 5.409, 9.949], [3.177, 5.431, 9.95], [-1.492, 2.742, 9.943], [-0.039, 5.531, 9.913], [-6.317, 3.62, 10.416], [-3.151, 3.565, 10.53], [-1.615, 6.435, 10.492], [0.059, 3.696, 10.498], [3.109, 3.607, 10.603], [1.619, 6.332, 10.673], [-1.578, 0.904, 10.655], [-6.159, 3.718, 12.344], [3.591, 2.661, 12.355], [-3.275, 2.158, 12.311], [5.614, 4.727, 12.448], [1.235, 4.32, 12.314], [-2.782, 4.985, 14.318], [-5.946, 2.258, 14.326], [0.356, 1.386, 14.384], [-5.141, 4.52, 14.406], [3.494, 4.1, 14.413], [-1.192, 3.193, 14.439], [-0.442, 5.472, 14.47], [1.939, 5.948, 14.568], [-1.996, 0.922, 14.566], [1.133, 3.657, 16.391], [-3.564, 2.738, 16.417], [-1.997, 7.28, 16.391], [-0.916, 1.833, 16.548], [0.606, 6.408, 16.546], [-4.109, 5.451, 16.509], [-6.18, 3.655, 16.507], [3.246, 5.423, 16.581], [-1.514, 4.565, 16.507], [-5.14, 4.55, 18.588], [-2.006, 0.925, 18.598], [-0.432, 5.457, 18.578], [-1.222, 3.194, 18.581], [-5.928, 2.284, 18.582], [3.504, 4.091, 18.605], [0.362, 1.379, 18.587], [1.928, 5.91, 18.603], [-2.789, 5.005, 18.578], [1.146, 3.639, 20.707], [-3.578, 2.736, 20.796], [-1.995, 7.283, 20.67], [-0.983, 1.851, 20.651], [0.628, 6.354, 20.653], [-4.071, 5.473, 20.65], [-6.194, 3.629, 20.625], [3.231, 5.466, 20.68], [-1.479, 4.545, 20.655]]}, "structure_relaxed_in_r2scan": {"lattice_angstrom": [[6.291, 5.448, 0.0], [-7.864, 2.724, 0.0], [3.523, -0.397, 37.94]], "species": ["Cu", "Cu", "Cu", "Cu", "Cu", "Cu", "Cu", "Cu", "Cu", "Cu", "Cu", "Cu", "Cu", "Cu", "Y", "Cu", "Y", "N", "Y", "Y", "N", "N", "N", "Al", "Al", "N", "Al", "Al", "N", "N", "Al", "N", "Ga", "N", "Ga", "N", "Ga", "N", "Ga", "Ga", "N", "Ga", "N", "N", "Ga", "N", "Al", "Al", "Al", "Al", "Al", "Al", "Al", "N", "N", "N", "N", "N", "N", "N", "Ga", "Ga", "Ga", "Ga", "Ga", "Ga", "Ga", "N", "N", "N", "N", "N", "N", "N", "Al", "Al", "Al", "Al", "Al", "Al", "Al", "N", "N", "N", "N", "N", "N", "N", "Ga", "Ga", "Ga", "Ga", "Ga", "Ga", "Ga", "N", "N", "N", "N", "N", "N", "N", "Al", "Al", "Al", "Al", "Al", "Al", "Al", "N", "N", "N", "N", "N", "N", "N", "Ga", "Ga", "Ga", "Ga", "Ga", "Ga", "Ga", "N", "N", "N", "N", "N", "N", "N", "Al", "Al", "Al", "Al", "Al", "Al", "Al", "N", "N", "N", "N", "N", "N", "N", "Cu", "Cu", "Y", "Y", "Y", "Cu", "Cu", "Cu", "Cu", "Cu", "Cu", "Cu", "Cu", "Cu", "Y", "Y", "Y", "Cu", "Cu", "Cu", "Cu", "Cu", "Cu", "Cu", "Cu", "Cu", "Cu", "Cu", "Cu", "Cu", "Cu", "Cu", "Y", "Y", "Y", "Cu", "Cu", "Cu", "Cu", "Cu", "Cu"], "cartesian_positions_angstrom": [[-3.241, 1.764, -15.26], [0.692, 6.772, -15.161], [1.549, 2.754, -15.196], [4.679, 5.38, -15.207], [-0.833, 2.246, -15.269], [-0.045, 4.534, -15.167], [-3.97, 5.855, -15.161], [-1.61, 6.319, -15.088], [-4.83, 3.608, -15.129], [2.318, 5.032, -13.954], [-2.124, 1.105, -13.223], [-4.57, 1.976, -13.085], [0.594, 3.539, -13.015], [2.874, 2.708, -12.888], [-2.464, 3.897, -13.356], [-2.919, 6.783, -12.979], [0.716, 0.773, -13.185], [-0.999, 2.492, -12.342], [-0.106, 5.557, -11.057], [3.192, 5.396, -10.92], [-1.74, 6.37, -9.807], [-3.072, 3.613, -10.05], [-6.304, 3.604, -10.004], [1.569, 2.709, -10.513], [-1.427, 2.682, -10.498], [1.528, 6.481, -9.922], [-4.692, 2.758, -10.631], [-3.221, 5.448, -10.532], [0.055, 3.61, -9.883], [3.108, 3.47, -9.819], [6.244, 5.425, -10.126], [-1.504, 0.978, -9.791], [1.558, 6.358, -8.004], [-4.701, 2.731, -7.312], [0.018, 3.649, -7.96], [-3.161, 5.417, -7.255], [3.14, 3.623, -7.913], [-1.563, 8.17, -7.307], [-1.606, 0.932, -7.873], [-3.132, 3.631, -8.005], [3.12, 5.448, -7.269], [-6.266, 3.646, -7.935], [0.015, 5.45, -7.263], [1.563, 2.714, -7.26], [-1.584, 6.306, -7.882], [-1.574, 2.756, -7.274], [-4.71, 2.724, -5.4], [-3.152, 5.436, -5.371], [-1.575, 2.74, -5.382], [0.008, 5.447, -5.379], [0.004, 0.0, -5.388], [1.567, 2.721, -5.374], [3.135, 5.447, -5.38], [-6.286, 3.626, -4.814], [3.142, 3.63, -4.804], [-3.149, 3.628, -4.798], [-1.575, 6.356, -4.813], [-1.572, 0.912, -4.821], [0.0, 3.633, -4.8], [1.572, 6.362, -4.806], [-6.291, 3.632, -2.846], [3.145, 3.632, -2.846], [-3.145, 3.632, -2.846], [-1.573, 6.356, -2.846], [-1.573, 0.908, -2.846], [0.0, 3.632, -2.846], [1.573, 6.356, -2.846], [-4.718, 2.724, -2.178], [-3.145, 5.448, -2.178], [-1.573, 2.724, -2.178], [0.0, 5.448, -2.178], [0.0, 0.0, -2.178], [1.573, 2.724, -2.178], [3.145, 5.448, -2.178], [-4.718, 2.724, -0.286], [-3.145, 5.448, -0.286], [-1.573, 2.724, -0.286], [0.0, 5.448, -0.286], [0.0, 0.0, -0.286], [1.573, 2.724, -0.286], [3.145, 5.448, -0.286], [-6.291, 3.632, 0.286], [3.145, 3.632, 0.286], [-3.145, 3.632, 0.286], [-1.573, 6.356, 0.286], [-1.573, 0.908, 0.286], [0.0, 3.632, 0.286], [1.573, 6.356, 0.286], [-6.291, 3.632, 2.252], [3.145, 3.632, 2.252], [-3.145, 3.632, 2.252], [-1.573, 6.356, 2.252], [-1.573, 0.908, 2.252], [0.0, 3.632, 2.252], [1.573, 6.356, 2.252], [-4.718, 2.724, 2.919], [-3.145, 5.448, 2.919], [-1.573, 2.724, 2.919], [0.0, 5.448, 2.919], [0.0, 0.0, 2.919], [1.573, 2.724, 2.919], [3.145, 5.448, 2.919], [-4.712, 2.72, 4.813], [-3.143, 5.445, 4.813], [-1.572, 2.728, 4.812], [-0.001, 5.446, 4.812], [-0.002, -0.001, 4.813], [1.574, 2.729, 4.814], [3.147, 5.446, 4.806], [-6.287, 3.632, 5.367], [3.152, 3.634, 5.389], [-3.141, 3.631, 5.397], [-1.573, 6.353, 5.387], [-1.58, 0.912, 5.383], [-0.001, 3.635, 5.395], [1.576, 6.348, 5.385], [-6.285, 3.633, 7.316], [-1.594, 0.922, 7.34], [1.579, 6.335, 7.344], [-3.131, 3.624, 7.369], [-1.581, 6.349, 7.35], [3.165, 3.634, 7.353], [-0.001, 3.645, 7.366], [-4.72, 2.705, 7.976], [-0.012, 0.013, 7.944], [1.584, 2.726, 7.973], [-3.144, 5.435, 8.038], [3.149, 5.441, 8.05], [-0.0, 5.468, 8.03], [-1.556, 2.718, 8.048], [-4.754, 2.701, 9.849], [-0.013, 0.042, 9.803], [1.581, 2.703, 9.848], [-3.131, 5.406, 9.951], [3.163, 5.435, 9.964], [-1.505, 2.722, 9.965], [-0.029, 5.529, 9.934], [-6.308, 3.622, 10.379], [-3.156, 3.561, 10.497], [-1.612, 6.43, 10.484], [0.056, 3.686, 10.483], [3.119, 3.603, 10.559], [1.608, 6.351, 10.628], [-1.568, 0.884, 10.614], [-6.22, 3.724, 12.314], [3.538, 2.694, 12.341], [-3.382, 2.248, 12.356], [5.558, 4.726, 12.443], [1.126, 4.224, 12.39], [-2.851, 5.018, 14.313], [-6.006, 2.294, 14.34], [0.3, 1.42, 14.358], [-5.206, 4.548, 14.383], [3.432, 4.125, 14.416], [-1.253, 3.219, 14.432], [-0.505, 5.496, 14.472], [1.886, 5.962, 14.547], [-2.052, 0.939, 14.537], [1.087, 3.669, 16.491], [-3.627, 2.761, 16.496], [-2.058, 7.294, 16.506], [-0.984, 1.846, 16.528], [0.556, 6.421, 16.532], [-4.165, 5.47, 16.492], [-6.244, 3.669, 16.495], [3.196, 5.46, 16.57], [-1.563, 4.579, 16.5], [-5.193, 4.566, 18.61], [-2.053, 0.941, 18.607], [-0.485, 5.479, 18.576], [-1.268, 3.211, 18.59], [-5.981, 2.304, 18.597], [3.453, 4.106, 18.606], [0.31, 1.396, 18.595], [1.874, 5.928, 18.608], [-2.844, 5.019, 18.59], [1.108, 3.651, 20.718], [-3.622, 2.75, 20.79], [-2.047, 7.299, 20.677], [-1.016, 1.868, 20.665], [0.57, 6.361, 20.675], [-4.118, 5.491, 20.661], [-6.251, 3.636, 20.656], [3.188, 5.475, 20.675], [-1.508, 4.568, 20.659]]}}], "notes_on_the_results": {"notes": ["the search could add or remove atoms at the chemical potentials given, as if from a reservoir, and the interface energy includes what that gained; had the two crystals been their only source, with pure elements left over or the alloy's proportions shifted, the same cells would give 1.35 J/m², or less if those elements reacted in turn"]}, "run_times": ["structure search with the learned potential PET-MAD (185 atoms): 912 s on 16 vCPUs (AMD EPYC).", "r²SCAN relaxation in our DFT code (185 atoms): 849 s on 16 vCPUs (Intel Xeon).", "r²SCAN single point in our DFT code (185 atoms): 2,182 s on 16 vCPUs (Intel Xeon)."]}